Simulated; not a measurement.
{"formula": "Ca8Al2Ge", "space_group": "Immm", "property": "relaxed structure and formation energy", "method": {"name": "r²SCAN", "program": "dft", "known_error": "On alloys and other crystals with few anions or none in our tests, it missed measured formation enthalpies by 0.05 eV per atom and volumes by 1.5% on average. Its competing phases and elements may have used any of our builds. Put on one zero, their energies agreed within 0.13 meV per atom in nine of ten, but about one magnetic run in fifty ended in another state."}, "notes": ["A learned potential took the relaxation's first steps, and DFT finished it. No distortion of lower symmetry was looked for, except any that an order of spins or orbitals brings, so the crystal may be unstable against one.", "The hull is built from a list of measured and predicted phases of these elements, in the same method. Most of those were relaxed by a learned potential and then loosely by DFT, which in a few left the potential's cell as it was.", "The states at the Fermi level are averaged over about 0.1 eV.", "A label such as Ca1 counts that element's sites, in the structure's order.", "The formation energy is relative to fcc Ca, fcc Al and diamond Ge.", "Our list of phases has no other structure of this formula, so none was compared."], "caution": "Some of these results are doubtful; see the notes after them.", "structure": {"cell": {"a": 5.429, "b": 7.375, "c": 16.953}, "sites": [["Ca", "4g", 0, 0.2528, 0], ["Ca", "4i", 0, 0, 0.1971], ["Ca", "8l", 0, 0.2364, 0.3654], ["Al", "4j", 0.5, 0, 0.3185], ["Ge", "2b", 0, 0.5, 0.5]], "relaxed_in": "r²SCAN", "before_relaxation": {"source": "a calculated one from the Alexandria database", "space_group": "Immm", "cell": {"a": 5.457, "b": 7.432, "c": 16.806}, "sites": [["Ca", "4g", 0, 0.2566, 0], ["Ca", "4i", 0, 0, 0.1925], ["Ca", "8l", 0, 0.2364, 0.3626], ["Al", "4j", 0.5, 0, 0.3181], ["Ge", "2b", 0, 0.5, 0.5]]}}, "values": {"formation_energy_eV_per_atom": -0.236, "energy_above_hull_meV_per_atom": 85, "cohesive_energy_eV_per_atom": 2.76, "band_gap_eV": 0.0, "states_at_fermi_level_per_eV_per_atom": 0.33, "unenhanced_sommerfeld_coefficient_mJ_per_K2_per_mol_of_atoms": 0.79, "density_g_per_cm3": 2.19, "volume_Å3_per_atom": 30.85, "magnetic_order": "ferromagnetic", "kind_of_order_is_decided_in_this_method": false, "net_moment_μB_per_formula_unit": 1.51, "dimensions_of_bonding": 3, "is_polar": false, "nearest_neighbours_Å": {"Ca–Ge": 3.0, "Ca–Al": 3.32, "Ca–Ca": 3.35}, "neighbours": {"Ca1": "2 Ge at 3.29 Å, 8 Ca at 3.55 to 3.83 Å and 2 Al at 3.58 Å", "Ca2": "8 Ca (2 at 3.35, 4 at 3.50 and 2 at 3.83 Å) and 4 Al (2 at 3.41 and 2 at 3.70 Å)", "Ca3": "1 Ge at 3.00 Å, 3 Al (2 at 3.32 and 1 at 3.67 Å) and 6 Ca at 3.35 to 3.55 Å", "Al": "12 Ca at 3.32 to 3.70 Å [anticuboctahedron]", "Ge": "8 Ca (4 at 3.00 and 4 at 3.29 Å) [cube]"}, "lowest_mixture_of_other_formulas": [{"formula": "Ca8Al3", "space_group": "P-1", "share_of_atoms": 0.667, "formation_energy_eV_per_atom": -0.185, "structure_is_from": "the Materials Project"}, {"formula": "Ca2Ge", "space_group": "Pnma", "share_of_atoms": 0.273, "formation_energy_eV_per_atom": -0.723, "structure_is_from": "the Materials Project"}, {"formula": "Ca", "share_of_atoms": 0.061}], "energy_above_that_mixture_meV_per_atom": 85}, "notes_on_the_results": {"notes": ["The magnetic order is undecided, since a rougher run with opposed spins, which are slight within the atomic spheres, ended near or below parallel spins and wasn't followed up. DFT often gives a metal weak moments that the real one lacks, so this one's may not be real."]}, "run_times": {"relaxation_and_ground_state": ["The learned potential PET-MAD, first guess at the structure, which DFT may not use (11 atoms): 16 s on 4 vCPUs (AMD EPYC).", "r²SCAN single point, 7 runs (11 atoms): from 20 s (120 k-points, light settings) to 72 s (120 k-points, spin-polarised, light settings) on 4 vCPUs (Intel Xeon), summing to 4.5 min.", "r²SCAN single point, 5 runs (spin-polarised): from 17 s (22 atoms, 60 k-points, light settings) to 65 s (11 atoms, 120 k-points, light settings) on 16 vCPUs (Intel Xeon), summing to 2.9 min.", "r²SCAN relaxation, 2 runs (11 atoms): 10 s (243 k-points, 4 steps) and 30 s (135 k-points, spin-polarised, 5 steps) on 16 vCPUs.", "r²SCAN single point with band energies (11 atoms, 243 k-points, bands at 110 k-points, spin-polarised): 43 s on 16 vCPUs (Intel Xeon).", "Together these used 87 vCPU-minutes."]}}